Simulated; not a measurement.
{"formula": "Ti2Pd2GaAl", "space_group": "P-6m2", "property": "magnetic ground state among collinear orders", "method": {"name": "r²SCAN", "program": "dft", "known_error": "On metals with no moment on V to Ni or in an f shell in our tests, it told rightly whether a magnet has a net moment or is an antiferromagnet in 4 of 7, gave moments to 7 of 18 that have no magnetic order, and made weak magnets' moments several times too large. Its competing phases and elements may have used one too. Put on one zero, their energies agreed within 0.13 meV per atom in nine of ten, but about one magnetic run in fifty ended in another state."}, "notes": ["The moments are spins alone, and a site's is that within a sphere whose radius is about 0.4 of its atom's shortest bond.", "A label such as Pd2 counts that element's sites, in the structure's order.", "r²SCAN can give a metal moments that are too large, or that the real one lacks, and can choose the wrong order."], "caution": "Some of these results are doubtful; see the notes after them.", "structure": {"cell": {"a": 4.399, "c": 5.472}, "sites": [["Ti", "2g", 0, 0, 0.2572], ["Pd", "1c", "1/3", "2/3", 0], ["Pd", "1f", "2/3", "1/3", 0.5], ["Ga", "1d", "1/3", "2/3", 0.5], ["Al", "1e", "2/3", "1/3", 0]], "relaxed_in": "r²SCAN", "starting_structure": "a calculated one from the Open Quantum Materials Database"}, "values": {"magnetic_order": "antiferromagnetic", "kind_of_order_is_decided_in_this_method": true, "net_moment_μB_per_formula_unit": 0.0, "site_moments_μB": {"Ti": [0.48, -0.48], "Pd2": [0.02, -0.02]}, "list_of_orders": [{"order": "spins opposed in none of the Ti–Ti pairs at 2.72 Å, all at 2.83 Å and none at 4.38 Å", "energy_meV_per_magnetic_atom": -15.9}, {"order": "the ground state's order (spins opposed in none of the Ti–Ti pairs at 2.72 Å, all at 2.83 Å and 1/3 at 4.38 Å)", "energy_meV_per_magnetic_atom": -15.6}, {"order": "spins opposed in none of the Ti–Ti pairs at 2.72 Å, all at 2.83 Å and 2/3 at 4.38 Å", "energy_meV_per_magnetic_atom": -15.3}, {"order": "parallel spins", "energy_meV_per_magnetic_atom": 0}, {"order": "spins opposed in all of the Ti–Ti pairs at 2.72 Å, none at 2.83 Å and none at 4.38 Å", "energy_meV_per_magnetic_atom": 14.2}]}, "ground_state": {"method": "r²SCAN", "program": "dft", "energy_above_hull_meV_per_atom": 20}, "notes_on_the_results": {"notes": ["By their coarse meshes of k-points, the list's energies can be several meV off.", "Spins are parallel out to 2.66 Å, and opposed in all of the Ti–Ti pairs at 2.81 Å.", "This is the lowest state found from ten collinear starts. The list's distances and energies, per Ti, are from rougher runs with fewer k-points, on the structure relaxed from parallel spins. With the two compared states relaxed and with the full k-points, this state lies 22 meV per Ti below parallel spins. The order that is lowest in the list ends 0.1 meV per Ti above this one. The list leaves out further states, from +3.7 up."]}}